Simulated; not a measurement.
{"formula": "La2AlSi3", "space_group": "Imm2", "property": "plasma frequency and Fermi velocity", "method": {"name": "r²SCAN", "program": "The DFT code and BoltzTraP2 26.3.1", "known_error": "In our tests on 28 metals, its plasma frequencies missed the measured ones by 13% in the median and were mostly too high, most of all in the magnets Fe and FeSn, at 1.7 and 2.6 times the measured."}, "notes": ["BoltzTraP2 interpolated the bands from 605 irreducible k-points. The sums over the Fermi surface are at 300 K, without spin–orbit coupling. The plasma frequency is Drude's, unscreened. All electrons are taken to have one mean free path λ, which isn't calculated. Correlations that make electrons heavier are left out."], "values": {"plasma_frequency_eV": 3.89, "rms_fermi_velocity_1e5_m_per_s": 6.36, "resistivity_times_mean_free_path_1e-16_ohm_m2": 21.6, "lowest_plasma_frequency_eV": 3.39, "highest_plasma_frequency_eV": 4.62, "resistivity_times_mean_free_path_along_best_axis_1e-16_ohm_m2": 16.0, "resistivity_times_mean_free_path_along_worst_axis_1e-16_ohm_m2": 28.3}, "structure": {"cell": {"a": 4.357, "b": 4.364, "c": 14.148}, "sites": [["La", "2a", 0, 0, 0], ["La", "2b", 0, 0.5, 0.2414], ["Al", "2a", 0, 0, 0.4118], ["Si", "2a", 0, 0, 0.5835], ["Si", "2b", 0, 0.5, 0.6605], ["Si", "2b", 0, 0.5, 0.8268]], "relaxed_in": "r²SCAN", "starting_structure": "a calculated one from the Alexandria database"}, "ground_state": {"method": "r²SCAN", "program": "dft", "energy_above_hull_meV_per_atom": 2, "magnetic_order": "none"}, "notes_on_the_results": {"notes": ["The plasma frequency is 4.62 eV along b, 3.54 along a and 3.39 along c, with a root mean square of 3.89. On their own k-mesh, these sums have 0.32 states per eV and atom at the Fermi level.", "The resistivity times λ is 16.0 × 10⁻¹⁶ Ω m² along b, 24.3 along a and 28.3 along c, with a harmonic mean of 21.6."]}, "run_times": {"this_property": ["r²SCAN single point with band energies (6 atoms, 336 k-points, bands at 110 k-points): 20 s on 4 vCPUs (AMD EPYC).", "r²SCAN single point with band energies, 4 runs (6 atoms, 336 k-points): from 13 s (bands at 320 k-points) to 18 s (bands at 278 k-points) on 16 vCPUs (AMD EPYC), summing to 61 s.", "BoltzTraP2, band interpolation and Boltzmann transport, 3 runs (6 atoms): from 5 s (4 bands, 110 irreducible k-points) to 6 s (5 bands, 605 irreducible k-points) on 4 vCPUs (AMD EPYC), summing to 17 s.", "Together these used 19 vCPU-minutes."]}}